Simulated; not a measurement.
{"formula": "Ti2AlC", "space_group": "R3m", "property": "core-level shift in X-ray photoemission", "of": {"line": "Ti 2p", "reference": "titanium, in space group 194"}, "method": {"name": "r²SCAN without spin–orbit coupling, with a core electron lifted to the Fermi level on one atom in a supercell of 64 atoms, and the valence electrons relaxed (ΔSCF). Our own script subtracts the reference crystal's result", "program": "VASP 6.6.1", "known_error": "In our tests on 43 lines of metals it missed the measured shifts by 0.3 eV on average, and Pd's and Pt's in intermetallics were about 0.6 too high."}, "notes": ["The sites of Ti are numbered as the structure lists them, and a value without a site is the mean over its atoms.", "A positive shift is a higher binding energy than the reference's. The initial-state part is from the level's depth in the ground state, and the screening part is positive where the hole is screened less well than in the reference. Satellites, vibrations and surfaces are left out.", "The level's depth is from the crystal's own cell, and the screening part from two runs of the supercell with the same settings, with the hole and without. There the hole's atom is a species of its own, and the others may have softer PAW files.", "The reference was calculated at its measured structure."], "caution": "The crystal's structure or ground state is in some doubt; see the notes after the results.", "values": {"binding_energy_from_the_fermi_level_eV": 453.81, "binding_energy_shift_eV": 0.01, "initial_state_part_eV": -0.25, "screening_part_eV": 0.26, "binding_energy_from_the_fermi_level_by_site_eV": {"Ti1": 453.83, "Ti2": 453.8}, "binding_energy_shift_by_site_eV": {"Ti1": 0.03, "Ti2": 0.0}, "initial_state_part_by_site_eV": {"Ti1": -0.25, "Ti2": -0.25}, "screening_part_by_site_eV": {"Ti1": 0.28, "Ti2": 0.25}, "counted_from": "the Fermi level", "reference_counted_from": "the Fermi level"}, "structure": {"cell": {"a": 3.049, "c": 20.66}, "sites": [["Ti", "3a", 0, 0, 0], ["Ti", "3a", 0, 0, 0.2224], ["Al", "3a", 0, 0, 0.4446], ["C", "3a", 0, 0, 0.6119]], "relaxed_in": "r²SCAN", "starting_structure": "a calculated one from the Alexandria database"}, "ground_state": {"method": "r²SCAN", "program": "our DFT code", "energy_above_hull_meV_per_atom": 27, "magnetic_order": "none"}, "notes_on_the_results": {"notes": ["The remaining notes are on the crystal's structure and ground state.", "The crystal lies 27 meV per atom above another structure of this formula, one from the Materials Project in space group P6_3/mmc."]}, "run_times": {"this_property": ["VASP, r²SCAN ground state with its core levels, 2 runs: 37 s (2 atoms, 6,776 k-points) and 2.2 min (4 atoms, 4,624 k-points) on 16 vCPUs (AMD EPYC).", "VASP, r²SCAN ΔSCF core-level binding energy from a ground state and a core-hole run, 3 runs: from 8.3 min (36 atoms, 4×4×4 k-mesh) to 86 min (64 atoms, 32 k-points) on 16 vCPUs (AMD EPYC), summing to 1.8 h.", "Together these used 30 vCPU-hours.", "Its runs, timed or not, include those on its reference."]}}